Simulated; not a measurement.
{"formula": "La8P3Te4S", "space_group": "R-3m", "property": "Bader charges", "method": {"name": "r²SCAN+rVV10, with Bader's analysis of the density", "program": "our DFT code", "known_error": "In our tests on over 100 crystals, our DFT code's and VASP's mean charges of an element differed by 0.01 e in the median, and by about 0.3 e at most, in perchlorates, where our DFT code's match a calculation with all the electrons."}, "notes": ["A Bader charge is not an oxidation state: in a salt it's usually smaller, and in an alloy it also counts how the atoms share the space.", "Our own script averages the atoms' charges, and gives any maximum of the density on a bond between two like atoms of a non-metal or metalloid to those atoms.", "Electrons between the atoms, as in an electride, count as an atom's unless the density has a maximum there.", "The values leave out spin–orbit coupling."], "values": {"mean_charges_e": {"La": 1.58, "P": -1.91, "Te": -1.34, "S": -1.56}, "mean_basin_volumes_Å3": {"La": 23.6, "P": 32.7, "Te": 41.7, "S": 29.8}}, "structure": {"cell": {"a": 8.678, "c": 22.234}, "sites": [["La", "6c", 0, 0, 0.2387], ["La", "18h", 0.1653, 0.8347, 0.0948], ["P", "9d", 0.5, 0, 0.5], ["Te", "3a", 0, 0, 0], ["Te", "9e", 0.5, 0, 0], ["S", "3b", 0, 0, 0.5]], "relaxed_in": "r²SCAN+rVV10", "starting_structure": "a calculated one from the Alexandria database"}, "ground_state": {"method": "r²SCAN+rVV10", "program": "our DFT code", "energy_above_hull_meV_per_atom": 0, "magnetic_order": "none"}, "run_times": {"this_property": ["Our DFT code, r²SCAN+rVV10 single point with Bader charges (16 atoms, 448 k-points): 34 s on 16 vCPUs (AMD EPYC)."]}}